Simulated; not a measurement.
{"formula": "BaCaMgSbAs", "space_group": "Cmc2_1", "property": "Raman spectrum", "method": {"name": "harmonic modes at Γ, from force constants by displacements in r²SCAN+rVV10, and Born charges and Raman tensors by perturbation theory in r²SCAN, with Placzek's formula for a powder's areas at 532 nm and 300 K, off resonance", "program": "The DFT code, with our own scripts for the modes, their symmetries and their areas", "known_error": "In our tests on 40 insulators, half of 110 measured Raman lines were met within 1.4%, and nine in ten within 7%; the line of largest area was the one that is measured strongest in 8 of 10 crystals (whose spectra we took from memory), and no efficiency was set against a measured one."}, "notes": ["Strongest means of largest area. Widths aren't calculated, and a narrow line may stand taller.", "Only a few kinds of bond are examined in naming a mode's motion, so it may also stretch others.", "The values leave out spin–orbit coupling.", "The remaining notes are on the crystal's structure and ground state.", "Without spin–orbit coupling, a narrow gap in r²SCAN+rVV10 of a compound of Sb, Te, Hg or Tl can be too wide as well as too narrow."], "caution": "Some of these results are doubtful; see the notes after them.", "structure": {"cell": {"a": 4.596, "b": 18.399, "c": 7.204}, "sites": [["Ba", "4a", 0, 0.1913, 0], ["Ca", "4a", 0, 0.0203, 0.2775], ["Mg", "4a", 0, 0.4113, 0.117], ["Sb", "4a", 0, 0.1648, 0.511], ["As", "4a", 0, 0.4478, 0.4893]], "relaxed_in": "r²SCAN+rVV10", "starting_structure": "a calculated one from the Open Quantum Materials Database"}, "values": {"lines_allowed_by_symmetry": 27, "strongest_line_cm-1": 88, "strongest_line_percent_of_area": 28, "strongest_line_efficiency_1e-9_per_cm_per_sr": 1100, "total_efficiency_1e-9_per_cm_per_sr": 3900, "lines": [{"frequency_cm-1": 57, "symmetry": "A2", "area_percent_of_strongest": 11, "kinetic_energy_and_motion": "Ba 86%"}, {"frequency_cm-1": 65, "symmetry": "B2", "area_percent_of_strongest": "<1", "kinetic_energy_and_motion": "Sb 51%, Ba 45%"}, {"frequency_cm-1": 69, "symmetry": "B1", "area_percent_of_strongest": 3, "kinetic_energy_and_motion": "Ba 63%"}, {"frequency_cm-1": 74, "symmetry": "A1", "area_percent_of_strongest": 32, "kinetic_energy_and_motion": "Ba 48%, Sb 36%"}, {"frequency_cm-1": 77, "symmetry": "A1", "area_percent_of_strongest": 1, "kinetic_energy_and_motion": "Ba 60%, As 20%"}, {"frequency_cm-1": 88, "symmetry": "A2", "area_percent_of_strongest": 100, "kinetic_energy_and_motion": "Sb 76%"}, {"frequency_cm-1": 96, "symmetry": "A1", "area_percent_of_strongest": 7, "kinetic_energy_and_motion": "Sb 45%, As 25%, Ca 15%"}, {"frequency_cm-1": 97, "symmetry": "B2", "area_percent_of_strongest": 9, "kinetic_energy_and_motion": "Ba 55%, Sb 39%"}, {"frequency_cm-1": 104, "symmetry": "A1", "area_percent_of_strongest": 38, "kinetic_energy_and_motion": "Sb 52%, Ba 37%"}, {"frequency_cm-1": 104, "symmetry": "B2", "area_percent_of_strongest": 14, "kinetic_energy_and_motion": "Ba 59%, Sb 22%, As 16%"}, {"frequency_cm-1": 108, "symmetry": "B1", "area_percent_of_strongest": 7, "kinetic_energy_and_motion": "Sb 51%, As 39%"}, {"frequency_cm-1": 116, "symmetry": "A2", "area_percent_of_strongest": 10, "kinetic_energy_and_motion": "As 87%"}, {"frequency_cm-1": 128, "symmetry": "B2", "area_percent_of_strongest": "<1", "kinetic_energy_and_motion": "As 49%, Sb 43%"}, {"frequency_cm-1": 136, "symmetry": "A1", "area_percent_of_strongest": 21, "kinetic_energy_and_motion": "As 58%, Sb 17%, Mg 17%"}, {"frequency_cm-1": 145, "symmetry": "A2", "area_percent_of_strongest": "<1", "kinetic_energy_and_motion": "Ca 91%"}, {"frequency_cm-1": 153, "symmetry": "B2", "area_percent_of_strongest": 17, "kinetic_energy_and_motion": "As 74%"}, {"frequency_cm-1": 154, "symmetry": "A1", "area_percent_of_strongest": 3, "kinetic_energy_and_motion": "Ca 67%, As 23%"}, {"frequency_cm-1": 159, "symmetry": "A1", "area_percent_of_strongest": 44, "kinetic_energy_and_motion": "Ca 65%, As 18%"}, {"frequency_cm-1": 163, "symmetry": "B1", "area_percent_of_strongest": 10, "kinetic_energy_and_motion": "Ca 67%, As 29%"}, {"frequency_cm-1": 171, "symmetry": "B2", "area_percent_of_strongest": 3, "kinetic_energy_and_motion": "Mg 46%, Ca 36%, As 17%; stretches Mg–As"}, {"frequency_cm-1": 195, "symmetry": "B2", "area_percent_of_strongest": 3, "kinetic_energy_and_motion": "Ca 76%"}, {"frequency_cm-1": 196, "symmetry": "A1", "area_percent_of_strongest": 9, "kinetic_energy_and_motion": "Mg 69%, As 22%; stretches Mg–As"}, {"frequency_cm-1": 243, "symmetry": "B2", "area_percent_of_strongest": "<1", "kinetic_energy_and_motion": "Ca 49%, Mg 46%"}, {"frequency_cm-1": 265, "symmetry": "B2", "area_percent_of_strongest": 3, "kinetic_energy_and_motion": "Mg 75%, Ca 17%; stretches Mg–As"}, {"frequency_cm-1": 267, "symmetry": "A1", "area_percent_of_strongest": 8, "kinetic_energy_and_motion": "Mg 83%; stretches Mg–As and Mg–Sb"}, {"frequency_cm-1": 285, "symmetry": "A2", "area_percent_of_strongest": 3, "kinetic_energy_and_motion": "Mg 91%; stretches Mg–Sb"}, {"frequency_cm-1": 286, "symmetry": "B1", "area_percent_of_strongest": "<1", "kinetic_energy_and_motion": "Mg 88%; stretches Mg–Sb"}], "optical_modes_by_where_symmetry_allows_them": {"Raman": "5A2", "Raman and infrared": "9A1 + 4B1 + 9B2"}, "mean_electronic_permittivity": 8.52}, "ground_state": {"method": "r²SCAN+rVV10", "program": "dft", "energy_above_hull_meV_per_atom": 8, "magnetic_order": "none"}, "notes_on_the_results": {"notes": ["In the vibration at 88 cm⁻¹, with the largest move of an atom taken as 0.1 Å, the first-order changes of length include −0.02 to +0.02 Å for Mg–Sb (2.80 Å long), −0.04 to +0.04 Å for Ca–As (3.06 to 3.15 Å long, and changing most at 3.15) and −0.09 to +0.09 Å for Ba–Sb (3.51 to 3.71 Å long, and changing most at 3.51).", "With a least direct gap of only 1.16 eV in r²SCAN+rVV10, the Raman strengths are rough, and in our test a gap of 1.2 eV gave ZnO the wrong strongest line. They grow fast as a gap narrows, so any error in the gap shows in them, and a laser of 2.33 eV that is near the real gap, or above it, gives other strengths, by resonance.", "Polar modes are given at their transverse frequencies, with only the Raman area that is scattered within about 15 cm⁻¹ of those. Their longitudinal and oblique waves scatter at other frequencies, up to 296 cm⁻¹, and are left out of the lines, the total and the shares.", "A separate calculation of its harmonic spectrum, by frozen waves, found no imaginary mode at its own wavevectors."]}, "run_times": {"this_property": ["r²SCAN+rVV10 finite-difference Γ-point phonons with their ground state (10 atoms, 120 k-points): 4.5 min on 16 vCPUs (AMD EPYC).", "r²SCAN DFPT permittivity and Born charges with their ground state (10 atoms, 120 k-points, 360-point k-mesh for the density and further k-points of its own for the field's response): 75 s on 16 vCPUs (AMD EPYC).", "r²SCAN DFPT Raman tensors and χ⁽²⁾ with their ground state (10 atoms, 36 k-points, 288-point k-mesh for the density and further k-points of its own for the field's response): 3.8 min on 16 vCPUs (AMD EPYC).", "Together these used 2.5 vCPU-hours."]}}